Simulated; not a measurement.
{"formula": "MnZrBr6", "space_group": "P-31c", "property": "Bader charges", "method": {"name": "r²SCAN+U+rVV10 (U = 1.7 eV on Mn), with Bader's analysis of the density", "program": "our DFT code", "known_error": "In our tests on over 100 crystals, our DFT code's and VASP's mean charges of an element differed by 0.01 e in the median, and by about 0.3 e at most, in perchlorates, where our DFT code's match a calculation with all the electrons."}, "notes": ["A Bader charge is not an oxidation state: in a salt it's usually smaller, and in an alloy it also counts how the atoms share the space.", "Our own script averages the atoms' charges, and gives any maximum of the density on a bond between two like atoms of a non-metal or metalloid to those atoms.", "The remaining notes are on the crystal's structure and ground state.", "In our tests on five chlorides and bromides, the gap in r²SCAN with a U was up to 1.5 eV too narrow.", "r²SCAN+U+rVV10 can choose the wrong magnetic order, or give one to a crystal that really has none."], "values": {"mean_charges_e": {"Mn": 1.35, "Zr": 2.28, "Br": -0.61}, "mean_basin_volumes_Å3": {"Mn": 12.1, "Zr": 12.6, "Br": 35.8}}, "structure": {"cell": {"a": 6.669, "c": 12.454}, "sites": [["Mn", "2a", 0, 0, 0.25], ["Zr", "2c", "1/3", "2/3", 0.25], ["Br", "12i", 0.0175, 0.3394, 0.1272]], "relaxed_in": "r²SCAN+U+rVV10 (U = 1.7 eV on Mn)", "starting_structure": "a calculated one, made by putting other elements into a structure from the Materials Project or the Crystallography Open Database and relaxing it with the learned potential PET-OMat"}, "ground_state": {"method": "r²SCAN+U+rVV10", "program": "our DFT code", "energy_above_hull_meV_per_atom": 0, "magnetic_order": "antiferromagnetic"}, "run_times": {"this_property": ["Our DFT code, r²SCAN+U+rVV10 single point with Bader charges (16 atoms, 108 k-points, spin-polarised): 55 s on 16 vCPUs (Intel Xeon)."]}}